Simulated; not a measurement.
{"material": "amorphous SiO₂/largely crystalline HfO₂ with an oxide layer of Ba", "family": "dipole layers between amorphous silica and largely crystalline hafnia", "design": {"dopant": "Ba", "codopant": null, "share": 50}, "added_cations_1e14_per_cm2": {"Ba": 7.26}, "method": "Learned potentials made this structure. NEP89 quenched the two films, and PET-MAD relaxed them, and then, with every mass set to 25 u, melted the middle of the stack at 5000 K, held it at 3200 K for 4.5 ps, cooled it to 1400 K in 9 ps and then to 100 K, and relaxed it. r²SCAN at 500 eV (PAW, Γ point, dipole correction) then relaxed it for up to 12 steps, towards 0.12 eV/Å. Atoms tagged 0 stayed where the potentials put them, and those tagged 2 moved as one body. The undoped stacks' and crystalline oxides' values were calculated beforehand in the DFT code, with the same PAW files. A threshold shift is the vacuum step of a blank, which is the same stack with a layer of HfO₂, less this stack's.", "check_against_measurements": "This method missed its check: for six elements, differences between mean shifts were 0.32 V off, where 0.25 was allowed and predicting no change gives 0.44. That supports a large change's direction, and not its size. The other quantities are unchecked. No measured shift was compared for Ba.", "limits": "There is no silicon channel, gate metal or fixed charge, and the layer was put at the interface by hand. The potentials have no explicit long-range electrostatics. PET-MAD's energies favour large dipoles more than r²SCAN's do, so it probably exaggerates differences between layers. The slab's free faces can set its gap. The melt's height is fixed by an assumed volume for each oxide, which the added thickness mostly repeats.", "note": "This is one small glass. Its step scatters from glass to glass by 0.6 to 1.2 V, depending on the layer, so only the mean of many is a prediction. A state's shares are as the DFT code divides it among the atoms, and another division would give other shares.", "zero_of_the_shifts": "The blank only adds HfO₂ to HfO₂, which should shift nothing, yet its vacuum step lies 0.26 ± 0.05 V from that of the stack with no layer, for an unknown cause. So the zero of these shifts is unsure by about that much, and those from the blank were mostly more negative than the measured ones.", "threshold_shift_of_all_cells_V": {"mean": -1.329, "standard_error": 0.079, "cells": 126, "mean_from_the_stack_with_no_layer": -1.066}, "r2SCAN": {"vacuum_step_hafnia_less_silica_eV": 0.71, "slab_gap_eV": 2.618, "highest_filled_state_shares": {"O": 0.85, "Si": 0.0, "Hf": 0.01, "Ba": 0.14}, "lowest_empty_state_shares": {"O": 0.68, "Si": 0.29, "Hf": 0.0, "Ba": 0.03}, "threshold_shift_V": -1.88, "largest_force_left_eV_per_angstrom": 0.065, "dopants": {"Ba": {"effective_coordination_number": 4.81, "oxygen_bond_angstrom": 2.632, "share_of_its_oxygens_on_Si": 0.44, "share_of_its_oxygens_on_Hf": 0.7}}, "Si_O_Si_bridges": 42, "oxygens_on_one_Si": 12, "O_O_bonds": 0}, "structure_from_the_learned_potentials": {"cell_angstrom": [10.5, 10.5, 30.0], "elements": "O O O O O Si Si O O O O O O O Si O O Si O O O Si Si Si Si O O Si O O O Si O Si O O O O O O O Si O O O Si O Si O O Si Si O O Si O Si O O Si Si O O O Si O Si O O Si O Si Hf Hf Hf Hf Hf O O O O Hf O O Hf O Hf Hf Hf O O O O Hf O Hf O O O O O O O O O O O O O O O Hf Hf O Hf O Hf O O O Hf O Hf O O O O Hf O Hf O Hf Hf Hf O O O O O O O O O Hf O O Ba O Ba Ba O O Ba O Ba O O Ba Ba Ba", "tags": "1110111100111110000111101000101100000110110110000100000100101100011000012121212121222121221112221112222122112112122122121111221111112122122122111111111111111111", "positions_angstrom": [[0.663, 10.408, 12.529], [2.385, 7.083, 16.78], [4.436, 3.474, 16.125], [6.349, 4.383, 5.964], [7.158, 8.891, 9.62], [1.882, 6.389, 15.371], [2.917, 3.298, 11.216], [4.94, 7.601, 11.523], [3.03, 7.819, 6.316], [0.044, 4.913, 8.694], [10.233, 0.318, 10.125], [9.269, 1.693, 12.194], [7.6, 7.256, 11.624], [6.838, 2.555, 11.386], [9.786, 1.46, 16.875], [4.617, 9.996, 6.484], [5.6, 1.878, 5.97], [1.66, 4.864, 8.75], [2.139, 3.711, 7.718], [2.136, 4.755, 15.507], [6.316, 6.473, 9.488], [6.505, 3.833, 12.449], [2.6, 9.884, 9.118], [7.954, 4.515, 6.228], [6.121, 6.628, 11.116], [3.749, 8.804, 8.665], [10.024, 2.492, 7.65], [2.183, 3.877, 6.097], [4.163, 2.592, 10.354], [4.959, 3.397, 8.043], [0.233, 0.159, 16.84], [8.453, 2.893, 11.503], [3.728, 3.622, 5.667], [8.817, 10.15, 6.364], [9.662, 0.844, 5.632], [1.021, 2.878, 5.502], [1.15, 9.013, 8.662], [5.647, 3.379, 13.687], [2.219, 4.477, 10.224], [2.187, 6.271, 8.155], [8.176, 4.085, 12.6], [2.169, 0.478, 12.048], [5.723, 0.973, 8.442], [9.655, 8.261, 10.034], [3.128, 0.903, 8.628], [6.803, 7.678, 8.515], [1.872, 5.429, 5.689], [10.202, 9.527, 9.146], [5.679, 7.827, 7.346], [8.665, 1.338, 15.735], [5.149, 3.364, 6.415], [10.038, 2.383, 6.022], [9.385, 9.998, 7.865], [8.171, 4.303, 7.843], [5.798, 0.552, 6.86], [2.512, 9.955, 10.74], [9.48, 3.697, 8.591], [8.848, 3.365, 5.482], [9.102, 1.369, 18.537], [4.233, 8.568, 7.151], [8.242, 8.478, 10.808], [9.132, 3.236, 10.091], [7.244, 10.468, 6.481], [8.555, 5.945, 5.711], [9.135, 7.288, 6.431], [1.927, 2.015, 11.486], [4.448, 1.992, 8.866], [8.223, 7.359, 7.79], [0.26, 7.228, 6.608], [1.817, 6.752, 6.644], [8.934, 8.699, 5.629], [9.833, 0.289, 11.696], [0.868, 1.307, 24.082], [4.99, 4.768, 20.433], [3.463, 3.057, 22.997], [10.284, 8.491, 20.369], [8.711, 6.557, 22.974], [3.666, 3.121, 20.856], [2.346, 4.806, 22.702], [7.247, 9.702, 16.994], [7.591, 4.808, 22.689], [3.988, 4.568, 14.519], [4.834, 3.061, 24.471], [7.276, 10.051, 24.507], [6.128, 1.305, 24.093], [8.868, 10.11, 20.82], [3.464, 6.559, 22.994], [5.742, 4.804, 17.119], [8.709, 10.057, 22.973], [2.02, 3.054, 24.518], [10.496, 2.887, 16.893], [1.224, 5.242, 19.032], [9.105, 8.271, 18.767], [6.128, 4.807, 24.091], [10.078, 3.056, 24.449], [0.872, 4.804, 24.084], [7.088, 6.455, 17.286], [8.953, 4.776, 18.863], [3.254, 4.135, 12.526], [4.873, 1.313, 22.512], [4.873, 8.307, 22.51], [7.277, 6.557, 24.505], [2.019, 6.557, 24.511], [3.924, 1.318, 18.535], [7.592, 8.306, 22.686], [10.12, 1.31, 22.492], [6.682, 8.584, 19.561], [8.868, 3.012, 20.83], [10.121, 8.311, 22.494], [4.135, 5.064, 18.488], [5.914, 5.147, 11.721], [6.13, 8.304, 24.089], [7.672, 6.616, 19.246], [7.276, 3.058, 24.507], [0.872, 8.308, 24.082], [3.623, 6.491, 20.793], [3.461, 10.06, 22.994], [4.832, 10.06, 24.466], [6.459, 9.696, 14.286], [2.018, 10.057, 24.515], [4.78, 1.436, 20.264], [9.22, 6.574, 20.801], [7.555, 3.007, 19.182], [4.071, 10.036, 20.827], [10.079, 6.558, 24.448], [4.832, 6.558, 24.47], [0.843, 2.877, 20.107], [4.935, 8.18, 20.401], [0.861, 10.279, 20.136], [2.675, 6.58, 18.74], [3.053, 6.639, 14.209], [10.331, 4.632, 20.274], [8.709, 3.058, 22.974], [10.223, 1.32, 20.406], [2.345, 1.309, 22.699], [10.12, 4.805, 22.496], [7.102, 3.338, 17.164], [2.347, 8.31, 22.701], [4.871, 4.812, 22.511], [6.528, 4.802, 19.086], [10.076, 10.063, 24.448], [7.592, 1.306, 22.696], [6.197, 6.502, 20.706], [7.818, 9.997, 18.775], [1.441, 7.851, 19.606], [0.384, 6.811, 14.992], [5.359, 8.16, 15.976], [4.134, 8.054, 18.594], [2.344, 3.162, 17.787], [9.006, 9.304, 15.154], [8.594, 9.701, 11.857], [5.395, 5.717, 15.31], [2.55, 7.052, 11.861], [3.303, 0.275, 13.094], [9.333, 4.867, 16.083], [6.6, 1.071, 19.241], [6.124, 3.033, 20.613], [6.102, 1.348, 15.827], [2.317, 9.914, 18.094], [5.621, 10.256, 12.184]]}, "structure_after_r2SCAN": {"cell_angstrom": [10.5, 10.5, 30.0], "elements": "O O O O O Si Si O O O O O O O Si O O Si O O O Si Si Si Si O O Si O O O Si O Si O O O O O O O Si O O O Si O Si O O Si Si O O Si O Si O O Si Si O O O Si O Si O O Si O Si Hf Hf Hf Hf Hf O O O O Hf O O Hf O Hf Hf Hf O O O O Hf O Hf O O O O O O O O O O O O O O O Hf Hf O Hf O Hf O O O Hf O Hf O O O O Hf O Hf O Hf Hf Hf O O O O O O O O O Hf O O Ba O Ba Ba O O Ba O Ba O O Ba Ba Ba", "tags": "1110111100111110000111101000101100000110110110000100000100101100011000012121212121222121221112221112222122112112122122121111221111112122122122111111111111111111", "positions_angstrom": [[0.641, 10.368, 12.511], [2.395, 6.953, 16.66], [4.604, 3.268, 15.984], [6.349, 4.383, 5.964], [7.14, 8.899, 9.6], [2.054, 6.238, 15.235], [2.879, 3.257, 11.194], [4.864, 7.545, 11.471], [3.03, 7.819, 6.316], [0.044, 4.913, 8.694], [10.211, 0.314, 10.12], [9.263, 1.679, 12.177], [7.555, 7.242, 11.588], [6.872, 2.535, 11.178], [9.962, 1.111, 16.62], [4.617, 9.996, 6.484], [5.6, 1.878, 5.97], [1.66, 4.864, 8.75], [2.139, 3.711, 7.718], [2.236, 4.607, 15.405], [6.317, 6.461, 9.46], [6.462, 3.74, 12.3], [2.6, 9.875, 9.133], [7.954, 4.515, 6.228], [6.07, 6.602, 11.089], [3.749, 8.804, 8.665], [10.024, 2.492, 7.65], [2.183, 3.877, 6.097], [4.143, 2.577, 10.343], [4.959, 3.397, 8.043], [0.271, -0.283, 16.598], [8.459, 2.858, 11.453], [3.728, 3.622, 5.667], [8.817, 10.15, 6.364], [9.662, 0.844, 5.632], [1.021, 2.878, 5.502], [1.15, 9.013, 8.662], [5.57, 3.117, 13.43], [2.187, 4.439, 10.211], [2.187, 6.271, 8.155], [8.115, 4.021, 12.552], [2.142, 0.458, 12.06], [5.723, 0.973, 8.442], [9.626, 8.257, 10.011], [3.127, 0.894, 8.614], [6.803, 7.678, 8.515], [1.872, 5.429, 5.689], [10.202, 9.527, 9.146], [5.679, 7.827, 7.346], [8.806, 1.051, 15.508], [5.149, 3.364, 6.415], [10.038, 2.383, 6.022], [9.385, 9.998, 7.865], [8.171, 4.303, 7.843], [5.798, 0.552, 6.86], [2.516, 9.954, 10.745], [9.48, 3.697, 8.591], [8.848, 3.365, 5.482], [9.304, 1.118, 18.28], [4.233, 8.568, 7.151], [8.214, 8.469, 10.796], [9.213, 3.228, 10.091], [7.244, 10.468, 6.481], [8.555, 5.945, 5.711], [9.135, 7.288, 6.431], [1.89, 1.979, 11.456], [4.443, 1.982, 8.866], [8.223, 7.359, 7.79], [0.26, 7.228, 6.608], [1.817, 6.752, 6.644], [8.934, 8.699, 5.629], [9.814, 0.268, 11.695], [1.066, 1.039, 23.842], [5.2, 4.497, 20.201], [3.661, 2.79, 22.757], [10.475, 8.232, 20.144], [8.909, 6.289, 22.733], [3.87, 2.848, 20.573], [2.544, 4.538, 22.461], [7.406, 9.393, 16.786], [7.789, 4.54, 22.449], [4.118, 4.373, 14.429], [5.032, 2.794, 24.23], [7.474, 9.784, 24.267], [6.326, 1.038, 23.853], [9.063, 9.849, 20.574], [3.662, 6.291, 22.754], [5.984, 4.573, 16.917], [8.907, 9.789, 22.732], [2.218, 2.787, 24.278], [10.807, 2.464, 16.576], [1.41, 4.989, 18.823], [9.311, 7.989, 18.532], [6.326, 4.539, 23.85], [10.276, 2.789, 24.208], [1.07, 4.537, 23.843], [7.294, 6.224, 17.067], [9.184, 4.478, 18.593], [3.208, 4.108, 12.483], [5.071, 1.046, 22.271], [5.071, 8.04, 22.27], [7.475, 6.29, 24.264], [2.217, 6.29, 24.27], [4.167, 1.018, 18.253], [7.79, 8.039, 22.446], [10.318, 1.043, 22.252], [6.888, 8.335, 19.343], [9.054, 2.753, 20.585], [10.319, 8.043, 22.254], [4.352, 4.849, 18.261], [5.887, 5.1, 11.654], [6.328, 8.037, 23.848], [7.871, 6.377, 19.03], [7.474, 2.79, 24.266], [1.07, 8.04, 23.841], [3.822, 6.229, 20.555], [3.659, 9.792, 22.753], [5.03, 9.792, 24.225], [6.415, 9.527, 14.11], [2.216, 9.79, 24.274], [4.99, 1.159, 20.009], [9.409, 6.296, 20.553], [7.767, 2.741, 18.945], [4.275, 9.776, 20.579], [10.277, 6.29, 24.208], [5.03, 6.291, 24.23], [1.029, 2.616, 19.891], [5.135, 7.927, 20.167], [1.019, 10.029, 19.816], [2.857, 6.328, 18.586], [3.35, 6.486, 14.216], [10.512, 4.368, 20.053], [8.907, 2.79, 22.734], [10.408, 1.063, 20.173], [2.543, 1.042, 22.458], [10.318, 4.538, 22.256], [7.332, 3.112, 16.91], [2.545, 8.043, 22.46], [5.069, 4.544, 22.27], [6.758, 4.542, 18.866], [10.274, 9.795, 24.207], [7.79, 1.039, 22.455], [6.393, 6.246, 20.47], [8.039, 9.724, 18.544], [1.665, 7.605, 19.471], [0.663, 6.667, 14.551], [5.469, 7.887, 15.8], [4.323, 7.799, 18.357], [2.561, 2.902, 17.672], [9.102, 8.994, 14.976], [8.581, 9.68, 11.842], [5.652, 5.438, 15.079], [2.441, 6.893, 12.023], [3.254, 0.284, 13.129], [9.647, 4.526, 15.938], [6.812, 0.805, 18.968], [6.332, 2.759, 20.363], [6.217, 1.065, 15.798], [2.465, 9.623, 17.814], [5.538, 10.202, 12.131]]}, "run_times": ["melt and quench of 2 cells with the learned potential PET-MAD, 64 runs (160 atoms): 2,282 to 7,462 s each on 4 vCPUs (AMD EPYC, Intel Xeon).", "r²SCAN relaxation, 126 runs (160 atoms): 100 to 864 s each on 16 vCPUs (AMD EPYC, Intel Xeon).", "HSE06 single point, 4 runs (160 atoms): 441 to 710 s each on 16 vCPUs (AMD EPYC, Intel Xeon)."]}